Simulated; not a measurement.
{"formula": "Sr2ScAg3Sn4", "space_group": "P-4m2", "property": "orbital make-up of the electronic states", "method": {"name": "r²SCAN, with Löwdin's projections of the states", "program": "our DFT code", "known_error": "In our tests on 61 crystals, our DFT code and VASP agreed within 0.05 eV on a centre and 1 point on a share nine times in ten, but another choice of orbitals often changes a share by 10 to 60% of itself, and typically moves a centre by 0.1 eV, or by 0.3 for an early metal's d and 0.7 for a metal's p."}, "notes": ["Our DFT code projects the states on free atoms' orbitals, made orthogonal by Löwdin's method, and our own script averages over energy, so counts and shares are approximate.", "A shell's centre is the mean energy of the middle 80% of its filled states, over all its element's atoms, and its marks are the means around their 10% and 90% points. Its count includes its share of the bonds, so a formally empty shell has one too.", "Energies are from the Fermi level, and states are counted down to −12 eV, or −17 for Sc 3d, Sn 5s and Sn 5p. A shell may have gaps between its marks, so its centre is a mean and needn't be a level. Weight in a distant band can pull a mark far out, and the centre too.", "Densities of states are of both spins, and are converged to about 5%, except beside narrow peaks and in dips. Those at the Fermi level are averaged over about 0.1 eV, so beside a steep edge they take in its tail.", "The rest of the states lies in shells that aren't named, such as most elements' outer s, or in no orbital, as between the atoms. Most metals' empty p shells aren't projected on, so their neighbours' counts and shares take in part of that weight.", "The empty d shell of Sr is projected on for the shares, and not for the counts.", "The d shells of Sr and Sc are wide enough to take in part of the neighbours' states, so their weight in the filled states and at the Fermi level can be too high.", "These states are calculated without spin–orbit coupling, which would split Sn 5p."], "structure": {"cell": {"a": 4.573, "c": 12.522}, "sites": [["Sr", "2g", 0, 0.5, 0.254], ["Sc", "1a", 0, 0, 0], ["Ag", "1b", 0.5, 0.5, 0], ["Ag", "2g", 0, 0.5, 0.6403], ["Sn", "1c", 0.5, 0.5, 0.5], ["Sn", "1d", 0, 0, 0.5], ["Sn", "2g", 0, 0.5, 0.8585]], "relaxed_in": "r²SCAN", "starting_structure": "a calculated one from the Alexandria database"}, "values": {"filled_shells": {"Sc 3d": {"electrons_per_atom": 1.7, "centre_eV": -1.22, "lower_mark_eV": -5.0, "upper_mark_eV": -0.2}, "Ag 4d": {"electrons_per_atom": 9.8, "centre_eV": -4.96, "lower_mark_eV": -5.6, "upper_mark_eV": -4.1}, "Sn 5s": {"electrons_per_atom": 1.6, "centre_eV": -7.1, "lower_mark_eV": -9.2, "upper_mark_eV": -2.6}, "Sn 5p": {"electrons_per_atom": 3.4, "centre_eV": -2.09, "lower_mark_eV": -5.5, "upper_mark_eV": -0.4}}, "states_at_the_fermi_level_per_eV_per_atom": 0.34, "mean_states_per_eV_per_atom_in_ranges_from_the_fermi_level": {"−1.5 to 0 eV": 0.62, "−0.3 to 0 eV": 0.44, "0 to 0.3 eV": 0.32, "0 to 1.5 eV": 0.36}, "shares_at_the_fermi_level_percent": {"Sn 5p": 51, "Sc 3d": 20, "Sr 4d": 12, "Ag 4d": 6, "Sn 5s": 5, "the rest": 6}, "states_at_the_fermi_level_per_eV_per_atom_of_its_element": {"Sr 4d": 0.2, "Sc 3d": 0.68, "Ag 4d": 0.069, "Sn 5s": 0.041, "Sn 5p": 0.44}}, "ground_state": {"method": "r²SCAN", "program": "our DFT code", "energy_above_hull_meV_per_atom": 36, "magnetic_order": "none"}, "notes_on_the_results": {"notes": ["Within 1.5 eV of the Fermi level the density of states, per eV and atom and averaged over about 0.1 eV, is highest (0.74) at −0.45 eV. It stays above half of that from −2.38 to −0.03 eV, which reaches beyond those 1.5 eV. Within 1.5 eV of the Fermi level it is lowest (0.16) at +0.50 eV."]}, "run_times": {"this_property": ["Our DFT code, r²SCAN single point with density of states, 2 runs (10 atoms, 192 k-points, 1,176-point k-mesh for the density of states): 34 to 42 s each on 16 vCPUs (AMD EPYC).", "Of these, the runs added for the analysis of the shells (methods run: r²SCAN) used 11 vCPU-minutes.", "Of these, the runs added for the analysis of the Fermi level (methods run: r²SCAN) used 9.1 vCPU-minutes.", "A calculation may also rest on runs that weren't added for it."]}}